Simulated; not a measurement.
{"material": "amorphous SiO₂/largely crystalline HfO₂ with an oxide layer of 50% Eu and 50% Nb", "family": "dipole layers between amorphous silica and largely crystalline hafnia", "design": {"dopant": "Eu", "codopant": "Nb", "share": 50}, "added_cations_1e14_per_cm2": {"Eu": 3.63, "Nb": 3.63}, "method": "Learned potentials made this structure. NEP89 quenched the two films, and PET-MAD relaxed them, and then, with every mass set to 25 u, melted the middle of the stack at 5000 K, held it at 3200 K for 4.5 ps, cooled it to 1400 K in 9 ps and then to 100 K, and relaxed it. r²SCAN in VASP at 420 eV (PAW, Γ point, dipole correction) then relaxed it for up to 12 steps, towards 0.12 eV/Å. Atoms tagged 0 stayed where the potentials put them, and those tagged 2 moved as one body. A threshold shift is the vacuum step of a blank, which is the same stack with a layer of HfO₂, less this stack's. The learned potential is poor for open 4f shells, so it melted Y in place of Eu, and only the DFT relaxation tells the two apart. There Eu is trivalent, with its 4f electrons held in the core, so their levels are left out of the gap. Our DFT code has no PAW file of Eu, Gd or Yb with 4f in the core, so VASP calculated these cells. The undoped ones are our DFT code's.", "check_against_measurements": "This method missed its check: for six elements, differences between mean shifts were 0.32 V off, where 0.25 was allowed and predicting no change gives 0.44. That supports a large change's direction, and not its size. The other quantities are unchecked. No measured shift was compared for Eu. No measured shift was compared for Nb.", "limits": "There is no silicon channel, gate metal or fixed charge, and the layer was put at the interface by hand. The potentials have no explicit long-range electrostatics. PET-MAD's energies favour large dipoles more than r²SCAN's do, so it probably exaggerates differences between layers. The slab's free faces can set its gap. The melt's height is fixed by an assumed volume for each oxide, which the added thickness mostly repeats.", "note": "This is one small glass. Its step scatters from glass to glass by 0.6 to 1.2 V, depending on the layer, so only the mean of many is a prediction. A state's shares are of its weight inside VASP's PAW spheres, and another division would give other shares.", "zero_of_the_shifts": "The blank only adds HfO₂ to HfO₂, which should shift nothing, yet its vacuum step lies 0.26 ± 0.05 V from that of the stack with no layer, for an unknown cause. So the zero of these shifts is unsure by about that much, and those from the blank were mostly more negative than the measured ones. This layer's mean shift is negative from the blank and positive from the stack with no layer, so the calculation doesn't show which way it moves a threshold.", "threshold_shift_of_all_cells_V": {"mean": -0.213, "standard_error": 0.067, "cells": 127, "mean_from_the_stack_with_no_layer": 0.052}, "r2SCAN": {"vacuum_step_hafnia_less_silica_eV": -0.73, "slab_gap_eV": 3.02, "highest_filled_state_shares": {"O": 0.92, "Si": 0.0, "Hf": 0.05, "Nb": 0.0, "Eu": 0.02}, "lowest_empty_state_shares": {"O": 0.13, "Si": 0.0, "Hf": 0.05, "Nb": 0.81, "Eu": 0.01}, "threshold_shift_V": -0.546, "largest_force_left_eV_per_angstrom": 0.179, "dopants": {"Eu": {"effective_coordination_number": 5.2, "oxygen_bond_angstrom": 2.306, "share_of_its_oxygens_on_Si": 0.1, "share_of_its_oxygens_on_Hf": 0.8}, "Nb": {"effective_coordination_number": 4.42, "oxygen_bond_angstrom": 1.917, "share_of_its_oxygens_on_Si": 0.18, "share_of_its_oxygens_on_Hf": 0.59}}, "Si_O_Si_bridges": 46, "oxygens_on_one_Si": 4, "O_O_bonds": 0}, "structure_from_the_learned_potentials": {"cell_angstrom": [10.5, 10.5, 30.0], "elements": "O O O O O O Si O Si Si Si O O O O O Si Si Si O O O O O O Si Si Si O O O Si O O O O Si O O O O Si O O O O Si Si O O Si Si O O Si O O O O O Si Si Si Si O O O Si O O O Si O O Hf O O Hf Hf Hf O O O Hf O O O O Hf O O O Hf O O Hf O O O O Hf O Hf O O Hf O O O O O O Hf Hf Hf O Hf Hf O O O Hf Hf O Hf O O O Hf O Hf O O O O O O O O Hf Hf O O Hf Nb O O O Nb Eu O O O Nb Eu O O O Nb O O O Eu Eu O O O O", "tags": "010001100100101110101101100111011110100001101111011100001100000110101010222211121121122122122121222111221222211122111111122211121211212121222211111111111111111111111111", "positions_angstrom": [[2.609, 7.785, 8.485], [6.683, 5.08, 11.781], [5.663, 5.964, 8.702], [4.306, 8.141, 6.537], [8.296, 1.01, 6.374], [6.541, 10.03, 10.625], [8.971, 2.458, 11.212], [8.242, 5.737, 7.697], [5.286, 4.387, 8.636], [9.59, 4.497, 13.248], [10.488, 8.053, 6.651], [6.395, 3.799, 7.627], [2.983, 3.224, 11.921], [2.153, 3.563, 5.917], [5.239, 3.802, 10.108], [1.103, 9.782, 9.794], [1.947, 4.473, 11.914], [8.825, 5.439, 6.211], [1.262, 8.208, 9.336], [3.838, 4.085, 7.974], [4.538, 1.273, 10.281], [2.499, 5.956, 12.533], [0.274, 1.742, 6.207], [7.416, 2.576, 10.787], [2.722, 8.62, 12.656], [6.728, 1.001, 6.704], [0.624, 3.317, 6.451], [3.729, 9.78, 13.176], [7.823, 6.715, 9.991], [9.668, 0.984, 10.971], [6.477, 1.127, 8.332], [5.618, 0.319, 9.497], [0.682, 4.275, 12.88], [5.164, 9.2, 12.738], [5.389, 2.677, 12.378], [6.797, 8.0, 7.721], [0.716, 3.443, 9.562], [1.538, 8.068, 6.133], [9.853, 0.628, 8.402], [2.889, 5.972, 6.462], [6.051, 10.086, 6.28], [1.679, 7.443, 12.328], [1.277, 1.914, 9.759], [4.785, 4.361, 5.557], [3.427, 0.72, 12.489], [1.573, 4.58, 10.335], [4.051, 1.984, 11.709], [0.238, 0.65, 9.752], [9.567, 6.902, 5.913], [9.738, 3.483, 10.215], [6.641, 9.326, 12.1], [7.719, 6.342, 11.573], [9.976, 4.324, 5.881], [4.895, 9.647, 8.602], [7.15, 6.618, 8.514], [6.222, 2.207, 5.72], [0.492, 7.62, 13.425], [1.218, 7.446, 10.775], [7.487, 4.775, 5.448], [0.604, 3.731, 8.006], [3.409, 4.463, 6.44], [5.507, 8.925, 7.283], [6.265, 3.812, 6.006], [6.265, 3.581, 11.34], [5.469, 5.967, 14.377], [0.049, 7.833, 8.303], [8.982, 3.046, 12.723], [2.859, 7.511, 6.902], [9.058, 5.751, 12.275], [9.984, 9.557, 6.302], [7.435, 10.309, 13.141], [9.77, 0.587, 6.795], [8.949, 3.554, 22.538], [1.956, 8.805, 22.545], [7.199, 10.218, 23.023], [3.699, 1.159, 24.552], [0.443, 4.745, 20.891], [3.946, 0.704, 18.974], [1.881, 2.777, 20.591], [5.451, 2.306, 24.126], [3.851, 9.968, 20.898], [0.127, 9.872, 20.841], [3.704, 8.85, 24.503], [6.501, 7.061, 15.562], [6.77, 1.632, 15.818], [1.952, 6.083, 22.735], [7.202, 6.409, 24.547], [5.555, 9.927, 18.886], [7.201, 4.968, 23.022], [1.952, 3.555, 22.541], [9.253, 4.735, 14.774], [5.454, 3.552, 22.539], [3.7, 10.218, 23.027], [0.423, 7.639, 16.362], [8.951, 8.803, 22.541], [9.17, 8.376, 20.179], [0.202, 6.409, 24.55], [5.449, 0.831, 22.738], [7.201, 1.16, 24.548], [8.99, 10.078, 15.633], [1.993, 5.85, 20.086], [0.934, 1.657, 16.933], [8.95, 2.306, 24.123], [3.702, 3.601, 24.497], [0.706, 7.513, 20.115], [1.953, 7.554, 24.127], [1.951, 0.833, 22.737], [0.2, 1.161, 24.55], [3.703, 6.407, 24.548], [5.62, 2.002, 18.651], [7.316, 7.488, 20.584], [3.391, 7.501, 20.277], [0.201, 10.22, 23.026], [3.701, 4.968, 23.021], [1.986, 9.147, 20.404], [7.047, 10.026, 20.953], [5.46, 3.422, 20.39], [2.133, 3.402, 16.884], [5.699, 4.576, 18.805], [2.542, 6.234, 18.16], [10.478, 2.183, 20.458], [5.452, 7.555, 24.123], [1.951, 2.306, 24.125], [0.2, 8.851, 24.501], [7.185, 0.736, 19.332], [1.959, 0.77, 19.61], [7.232, 4.798, 20.864], [8.951, 0.83, 22.735], [5.582, 8.612, 20.478], [5.449, 8.803, 22.538], [7.266, 5.988, 19.096], [7.146, 2.25, 20.716], [5.452, 6.08, 22.733], [8.592, 2.028, 18.658], [7.198, 8.852, 24.498], [4.346, 7.288, 16.308], [7.201, 3.602, 24.499], [2.865, 9.231, 18.36], [0.198, 3.602, 24.496], [0.201, 4.97, 23.023], [8.952, 7.555, 24.126], [8.952, 6.082, 22.736], [5.516, 7.293, 18.806], [8.866, 3.401, 20.271], [3.772, 7.576, 18.085], [7.267, 7.805, 12.19], [8.534, 7.436, 15.179], [2.344, 2.319, 14.863], [10.197, 8.513, 15.012], [9.592, 5.76, 16.678], [7.092, 5.686, 16.876], [3.457, 1.293, 17.12], [3.85, 2.159, 20.461], [2.281, 0.731, 15.641], [3.441, 5.721, 15.006], [1.932, 3.802, 18.881], [3.988, 4.091, 16.304], [1.283, 4.915, 16.098], [7.31, 0.043, 15.071], [3.616, 10.071, 14.755], [8.806, 4.631, 18.697], [6.326, 9.129, 15.683], [5.985, 3.489, 16.934], [10.396, 0.828, 18.684], [0.925, 10.021, 14.985], [8.871, 7.178, 18.57], [8.736, 9.886, 18.927], [3.534, 4.735, 20.91]]}, "structure_after_r2SCAN": {"cell_angstrom": [10.5, 10.5, 30.0], "elements": "O O O O O O Si O Si Si Si O O O O O Si Si Si O O O O O O Si Si Si O O O Si O O O O Si O O O O Si O O O O Si Si O O Si Si O O Si O O O O O Si Si Si Si O O O Si O O O Si O O Hf O O Hf Hf Hf O O O Hf O O O O Hf O O O Hf O O Hf O O O O Hf O Hf O O Hf O O O O O O Hf Hf Hf O Hf Hf O O O Hf Hf O Hf O O O Hf O Hf O O O O O O O O Hf Hf O O Hf Nb O O O Nb Eu O O O Nb Eu O O O Nb O O O Eu Eu O O O O", "tags": "010001100100101110101101100111011110100001101111011100001100000110101010222211121121122122122121222111221222211122111111122211121211212121222211111111111111111111111111", "positions_angstrom": [[2.609, 7.785, 8.485], [6.796, 4.987, 11.685], [5.663, 5.964, 8.702], [4.306, 8.141, 6.537], [8.296, 1.01, 6.374], [6.753, 9.904, 10.472], [9.012, 2.372, 11.21], [8.242, 5.737, 7.697], [5.286, 4.387, 8.636], [9.71, 4.412, 13.193], [10.488, 8.053, 6.651], [6.395, 3.799, 7.627], [3.022, 3.045, 11.811], [2.153, 3.563, 5.917], [5.283, 3.728, 10.079], [1.108, 9.732, 9.802], [2.057, 4.338, 11.837], [8.825, 5.439, 6.211], [1.273, 8.175, 9.332], [3.838, 4.085, 7.974], [4.676, 1.133, 10.386], [2.727, 5.785, 12.371], [0.274, 1.742, 6.207], [7.452, 2.456, 10.796], [3.128, 8.384, 12.479], [6.728, 1.001, 6.704], [0.624, 3.317, 6.451], [3.981, 9.611, 13.131], [7.861, 6.69, 9.967], [9.728, 0.917, 10.976], [6.477, 1.127, 8.332], [5.717, 0.247, 9.498], [0.787, 4.184, 12.792], [5.469, 9.291, 12.65], [5.436, 2.659, 12.399], [6.797, 8.0, 7.721], [0.741, 3.382, 9.541], [1.538, 8.068, 6.133], [9.853, 0.628, 8.402], [2.889, 5.972, 6.462], [6.051, 10.086, 6.28], [1.963, 7.298, 12.212], [1.312, 1.854, 9.7], [4.785, 4.361, 5.557], [3.525, 0.595, 12.584], [1.648, 4.495, 10.276], [4.135, 1.861, 11.767], [0.262, 0.605, 9.737], [9.567, 6.902, 5.913], [9.771, 3.407, 10.212], [6.925, 9.279, 11.976], [7.826, 6.255, 11.537], [9.976, 4.324, 5.881], [4.895, 9.647, 8.602], [7.15, 6.618, 8.514], [6.222, 2.207, 5.72], [0.854, 7.496, 13.346], [1.338, 7.359, 10.726], [7.487, 4.775, 5.448], [0.604, 3.731, 8.006], [3.409, 4.463, 6.44], [5.507, 8.925, 7.283], [6.265, 3.812, 6.006], [6.316, 3.499, 11.305], [6.078, 5.819, 14.182], [0.049, 7.833, 8.303], [9.057, 2.966, 12.714], [2.859, 7.511, 6.902], [9.168, 5.657, 12.22], [9.984, 9.557, 6.302], [7.87, 10.24, 12.892], [9.77, 0.587, 6.795], [9.501, 3.498, 22.166], [2.508, 8.75, 22.173], [7.752, 10.163, 22.651], [4.252, 1.104, 24.18], [0.998, 4.706, 20.54], [4.452, 0.695, 18.583], [2.402, 2.711, 20.242], [6.003, 2.25, 23.754], [4.386, 9.932, 20.538], [0.669, 9.836, 20.486], [4.257, 8.795, 24.131], [6.999, 7.062, 15.31], [7.175, 1.637, 15.485], [2.505, 6.028, 22.363], [7.754, 6.354, 24.175], [6.062, 9.916, 18.533], [7.753, 4.913, 22.65], [2.504, 3.5, 22.169], [9.418, 4.648, 14.726], [6.006, 3.496, 22.167], [4.253, 10.162, 22.654], [0.948, 7.854, 16.229], [9.503, 8.747, 22.169], [9.7, 8.345, 19.907], [0.755, 6.354, 24.178], [6.002, 0.776, 22.366], [7.754, 1.105, 24.176], [9.462, 10.175, 15.56], [2.537, 5.81, 19.774], [1.383, 1.677, 16.506], [9.502, 2.251, 23.751], [4.255, 3.545, 24.125], [1.27, 7.48, 19.808], [2.506, 7.499, 23.755], [2.504, 0.777, 22.365], [0.753, 1.105, 24.178], [4.255, 6.352, 24.176], [6.131, 1.993, 18.29], [7.833, 7.471, 20.29], [3.937, 7.473, 19.924], [0.754, 10.164, 22.654], [4.254, 4.913, 22.649], [2.529, 9.114, 20.059], [7.568, 10.004, 20.598], [5.977, 3.371, 20.033], [2.664, 3.392, 16.592], [6.232, 4.583, 18.513], [3.021, 6.214, 17.832], [10.995, 2.147, 20.089], [6.004, 7.5, 23.751], [2.504, 2.25, 23.753], [0.753, 8.796, 24.129], [7.683, 0.708, 18.974], [2.491, 0.758, 19.274], [7.786, 4.744, 20.531], [9.504, 0.774, 22.363], [6.118, 8.605, 20.127], [6.002, 8.748, 22.166], [7.782, 5.982, 18.833], [7.672, 2.204, 20.355], [6.004, 6.025, 22.361], [9.094, 1.974, 18.29], [7.751, 8.796, 24.126], [4.891, 7.239, 15.982], [7.754, 3.547, 24.127], [3.356, 9.224, 18.033], [0.751, 3.547, 24.124], [0.753, 4.915, 22.651], [9.504, 7.5, 23.754], [9.504, 6.026, 22.363], [6.067, 7.288, 18.482], [9.376, 3.335, 19.918], [4.282, 7.563, 17.77], [7.424, 7.72, 12.174], [9.005, 7.514, 14.966], [2.907, 2.483, 14.531], [10.63, 8.616, 14.835], [10.159, 5.788, 16.509], [7.611, 5.798, 16.669], [3.854, 1.301, 16.773], [4.376, 2.124, 20.094], [2.64, 0.822, 15.21], [3.945, 5.666, 14.687], [2.462, 3.769, 18.559], [4.492, 4.085, 16.07], [1.798, 4.904, 15.796], [7.783, 0.038, 14.838], [3.885, 9.784, 14.721], [9.295, 4.576, 18.36], [6.764, 9.127, 15.438], [6.598, 3.594, 16.552], [10.9, 0.725, 18.304], [1.252, 10.192, 14.416], [9.442, 7.111, 18.354], [9.208, 9.804, 18.63], [4.092, 4.7, 20.553]]}, "run_times": ["melt and quench of 2 cells with the learned potential PET-MAD, 64 runs (168 atoms): 2,501 to 6,194 s each on 4 vCPUs (AMD EPYC, Intel Xeon).", "r²SCAN relaxation in VASP, 128 runs (168 atoms): 1,434 to 18,487 s each on 16 vCPUs (AMD EPYC, Intel Xeon).", "HSE06 single point in VASP, 4 runs (168 atoms): 1,682 to 2,807 s each on 16 vCPUs (AMD EPYC, Intel Xeon)."]}